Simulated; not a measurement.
{"material": "VP on Si(110)", "family": "metallic compounds on silicon and germanium", "design": {"semiconductor": "Si", "face": "(110)", "contact": "VP"}, "name": "VP on Si(110)", "semiconductor": "Si", "semiconductor_face": "(110)", "contact": "VP", "contact_structure": "relaxed from COD 1539250", "contact_space_group": "P6_3/mmc", "spin": "none, so any magnetic order is left out", "terminating_element": null, "segregated_element": null, "method": "Periodic cells of alternating semiconductor and contact, each with two interfaces and its own orientation of the contact, which takes the strain. The learned potential PET-MAD chose each cell's endings and arrangement. Our DFT code then relaxed all but the semiconductor's middle in r²SCAN (PAW, 480 eV). A barrier joins r²SCAN's Fermi level to the bulk's HSE06 band edges through the electrostatic potential in that middle, with spin–orbit coupling in the valence edge. It and the interface energy are means of the cell's two interfaces. The interface energy is against the bulk semiconductor and the strained contact, whose strain energy is the learned potential's, at the chemical potentials given, which are in the middle of any range that is left free, and against the pure element for any added atoms. That with no reservoir has each cell at the potentials that favour it least, of those that the two crystals allow. A relaxation has settled once its forces are under 0.12 eV/Å and the next step promises under 0.03 eV, or once they are under 0.35 eV/Å and two steps have gained under 0.03 eV.", "check_against_measurements": {"summary": "This method failed its comparison with measurements on such contacts. Against published barriers of 12 compound contacts on Si and Ge, half of them sputtered nitrides and most with one reading, it was 0.30 eV off (root mean square). The difference between two contacts was 0.36 eV off, which is worse than the 0.26 eV of predicting none, and had the right sign in only 7 of 18 pairs that differ by 0.2 eV or more. Three of the nitrides, including the worst miss, had an amorphous layer at the interface, which the calculation lacks, but it fails without them too. SiGe and interface energies are unchecked. So these values are this method's, and aren't known to be a real contact's.", "properties": {}}, "notes": ["every interface is clean and at 0 K; the search lets the outer 3 to 4 Å of each crystal mix, which for a reactive metal can take up most or all of the contact, as that may be only 11 Å thick", "the search is short and can miss the lowest arrangement, and the barriers have no image lowering or band bending", "the k-mesh is shifted to leave out the zone's centre, so states at a band's very edge aren't sampled; a negative barrier means that the Fermi level lies in the band, and its size is rough", "VASP supplied the band edges' small steps from the k-mesh to the true extrema, and the spin–orbit shift"], "electron_barrier_eV": 0.51, "hole_barrier_eV": 0.61, "hse06_band_gap_eV": 1.12, "interface_energy_J_per_m2": 1.68, "interface_energy_with_no_reservoir_J_per_m2": 2.14, "values_are": "means over the cells", "cells_without_a_result": 0, "barrier_standard_error_eV": 0.08, "barrier_standard_error_is": "from the 0.14 eV by which such a contact's cells usually scatter", "chemical_potentials_against_the_elements_eV": {"Si": 0.0, "V": -0.89, "P": -0.89}, "cells": [{"contact_face": "(0001)", "contact_strains_percent": [-0.2, -2.2], "area_angstrom2": 83.7, "formula": "P49Si113V50", "electron_barrier_eV": 0.46, "hole_barrier_eV": 0.66, "interface_energy_J_per_m2": 1.61, "rough_electron_barriers_at_the_semiconductors_upper_and_lower_faces_from_the_field_in_its_middle_eV": [0.56, 0.35], "k_mesh": [6, 2, 1], "largest_force_eV_per_angstrom": 0.067, "relaxation_settled": true, "thickest_mixed_layer_angstrom": 0.0, "contact_atoms": 99, "contact_atoms_over_3.6_angstrom_from_the_semiconductors": 74, "structure_from_the_learned_potential": {"lattice_angstrom": [[0.0, 5.44, 0.0], [-15.386, 0.0, 0.0], [4.795, 0.112, 43.046]], "species": ["P", "P", "P", "P", "P", "P", "P", "P", "P", "P", "V", "V", "V", "V", "V", "V", "V", "V", "V", "V", "P", "P", "P", "P", "P", "P", "P", "P", "Si", "Si", "Si", "Si", "Si", "Si", "Si", "Si", "Si", "Si", "Si", "Si", "Si", "Si", "Si", "Si", "Si", "Si", "Si", "Si", "Si", "Si", "Si", "Si", "Si", "Si", "Si", "Si", "Si", "Si", "Si", "Si", "Si", "Si", "Si", "Si", "Si", "Si", "Si", "Si", "Si", "Si", "Si", "Si", "Si", "Si", "Si", "Si", "Si", "Si", "Si", "Si", "Si", "Si", "Si", "Si", "Si", "Si", "Si", "Si", "Si", "Si", "Si", "Si", "Si", "Si", "Si", "Si", "Si", "Si", "Si", "Si", "Si", "Si", "Si", "Si", "Si", "Si", "Si", "Si", "Si", "Si", "Si", "Si", "Si", "Si", "Si", "Si", "Si", "Si", "Si", "Si", "Si", "Si", "Si", "Si", "Si", "Si", "Si", "Si", "Si", "Si", "Si", "Si", "Si", "Si", "Si", "Si", "Si", "Si", "Si", "Si", "Si", "P", "V", "V", "V", "V", "V", "V", "V", "V", "V", "V", "P", "P", "P", "P", "P", "P", "P", "P", "P", "P", "V", "V", "V", "V", "V", "V", "V", "V", "V", "V", "P", "P", "P", "P", "P", "P", "P", "P", "P", "P", "V", "V", "V", "V", "V", "V", "V", "V", "V", "V", "P", "P", "P", "P", "P", "P", "P", "P", "P", "P", "V", "V", "V", "V", "V", "V", "V", "V", "V", "V"], "cartesian_positions_angstrom": [[-2.482, 1.672, -18.641], [-0.93, 4.311, -18.647], [-7.082, 4.356, -18.63], [-14.77, 1.604, -18.64], [-8.626, 1.597, -18.64], [-10.182, 4.294, -18.611], [-11.746, 1.573, -18.6], [-5.534, 1.673, -18.583], [-4.024, 4.378, -18.581], [-13.202, 4.275, -18.585], [-0.904, 0.682, -17.195], [-10.233, 0.685, -17.142], [-7.098, 0.735, -17.12], [-8.664, 3.388, -17.14], [-14.71, 3.383, -17.107], [-2.447, 3.493, -17.079], [-3.956, 0.777, -17.023], [-13.309, 0.628, -17.014], [-5.597, 3.543, -16.956], [-11.642, 3.312, -16.927], [-2.21, 1.757, -15.603], [-5.612, 1.711, -15.583], [-11.649, 5.148, -15.561], [-15.109, 5.022, -15.569], [-7.39, 4.478, -15.532], [-9.871, 2.323, -15.507], [-3.92, 4.416, -15.494], [-13.336, 2.426, -15.472], [-7.677, 5.408, -13.489], [-9.59, 1.399, -13.457], [-1.974, 1.246, -13.43], [-15.304, 0.145, -13.403], [-5.721, 1.224, -13.402], [-3.845, 5.274, -13.401], [-13.434, 1.554, -13.381], [-11.558, 0.17, -13.372], [-1.908, 2.706, -11.569], [0.002, 4.115, -11.554], [-7.676, 4.074, -11.55], [-5.772, 2.686, -11.549], [-9.593, 2.752, -11.538], [-11.509, 4.127, -11.54], [-3.843, 3.994, -11.479], [-13.446, 2.831, -11.463], [-1.912, 1.363, -9.624], [-7.687, 5.436, -9.62], [-9.598, 1.379, -9.617], [-5.767, 1.342, -9.616], [0.003, 0.016, -9.614], [-3.837, 5.434, -9.612], [-11.519, 0.032, -9.61], [-13.453, 1.377, -9.607], [-5.764, 2.721, -7.701], [-1.919, 2.726, -7.7], [-11.531, 4.088, -7.698], [-9.608, 2.729, -7.69], [-15.38, 4.084, -7.696], [-7.686, 4.082, -7.694], [-13.456, 2.729, -7.684], [-3.841, 4.081, -7.688], [-13.458, 1.361, -5.768], [-9.612, 1.361, -5.772], [-5.765, 1.363, -5.774], [-1.92, 1.363, -5.775], [-11.536, 0.003, -5.77], [-7.688, 0.003, -5.771], [-3.844, 0.003, -5.768], [0.002, 0.004, -5.771], [-11.539, 4.08, -3.846], [-7.693, 4.08, -3.846], [-3.846, 4.08, -3.846], [0.0, 4.08, -3.846], [-9.616, 2.72, -3.846], [-5.77, 2.72, -3.846], [-1.923, 2.72, -3.846], [-13.462, 2.72, -3.846], [-9.616, 1.36, -1.923], [-5.77, 1.36, -1.923], [-1.923, 1.36, -1.923], [-13.462, 1.36, -1.923], [-7.693, 0.0, -1.923], [-3.846, 0.0, -1.923], [0.0, 0.0, -1.923], [-11.539, 0.0, -1.923], [-7.693, 4.08, 0.0], [-3.846, 4.08, 0.0], [0.0, 4.08, 0.0], [-11.539, 4.08, 0.0], [-5.77, 2.72, 0.0], [-1.923, 2.72, 0.0], [-13.462, 2.72, 0.0], [-9.616, 2.72, 0.0], [-5.77, 1.36, 1.923], [-1.923, 1.36, 1.923], [-13.462, 1.36, 1.923], [-9.616, 1.36, 1.923], [-3.846, 0.0, 1.923], [0.0, 0.0, 1.923], [-11.539, 0.0, 1.923], [-7.693, 0.0, 1.923], [-3.846, 4.08, 3.846], [0.0, 4.08, 3.846], [-11.539, 4.08, 3.846], [-7.693, 4.08, 3.846], [-1.923, 2.72, 3.846], [-13.462, 2.72, 3.846], [-9.616, 2.72, 3.846], [-5.77, 2.72, 3.846], [-1.929, 1.366, 5.769], [-13.469, 1.355, 5.766], [-9.603, 1.331, 5.754], [-5.781, 1.376, 5.79], [0.001, 0.005, 5.771], [-11.541, -0.002, 5.758], [-7.685, -0.024, 5.794], [-3.868, 0.016, 5.774], [-1.932, 2.829, 7.616], [-11.538, 3.997, 7.613], [-9.625, 2.675, 7.673], [-13.466, 2.699, 7.699], [-7.714, 4.042, 7.732], [-3.872, 4.115, 7.712], [-15.37, 4.106, 7.714], [-5.781, 2.715, 7.746], [-1.941, 1.537, 9.512], [-11.53, 5.252, 9.543], [-9.69, 1.268, 9.549], [-0.045, 0.135, 9.567], [-13.378, 1.281, 9.577], [-3.761, 0.065, 9.611], [-5.795, 1.304, 9.644], [-7.768, 5.382, 9.673], [-2.862, 4.738, 11.698], [-2.25, 2.378, 11.71], [-11.491, 4.253, 11.706], [-12.701, 1.982, 11.718], [-10.09, 1.959, 11.745], [-15.066, 2.51, 11.75], [-5.816, 2.215, 11.809], [-0.214, 5.076, 11.832], [-8.278, 4.556, 11.837], [-5.445, 4.443, 11.917], [-3.868, 3.41, 13.484], [-11.518, 0.797, 13.512], [-9.894, 3.596, 13.516], [-13.132, 3.583, 13.51], [-2.192, 0.734, 13.539], [-8.504, 0.867, 13.57], [-14.529, 0.926, 13.574], [-5.386, 0.667, 13.595], [-0.823, 3.517, 13.593], [-6.907, 3.542, 13.608], [-11.534, 2.655, 15.003], [-3.782, 5.27, 15.04], [-13.054, 5.351, 15.054], [-9.992, 5.359, 15.062], [-2.31, 2.556, 15.083], [-5.373, 2.557, 15.084], [-8.458, 2.625, 15.087], [-6.949, 5.339, 15.088], [-0.703, 5.34, 15.093], [-14.616, 2.668, 15.091], [-11.529, 0.841, 16.632], [-5.354, 0.77, 16.644], [-10.005, 3.544, 16.639], [-3.832, 3.493, 16.647], [-13.05, 3.558, 16.643], [-6.904, 3.514, 16.654], [-2.29, 0.781, 16.656], [-8.467, 0.817, 16.655], [-14.581, 0.834, 16.654], [-0.774, 3.536, 16.664], [-13.051, 1.753, 18.192], [-11.524, 4.471, 18.192], [-0.756, 1.728, 18.195], [-14.599, 4.462, 18.191], [-3.832, 1.703, 18.2], [-2.307, 4.435, 18.205], [-6.903, 1.704, 18.188], [-5.365, 4.421, 18.196], [-9.996, 1.738, 18.192], [-8.452, 4.438, 18.189], [-14.597, 0.831, 19.749], [-13.062, 3.552, 19.757], [-2.292, 0.807, 19.762], [-0.754, 3.542, 19.752], [-5.372, 0.786, 19.759], [-3.834, 3.513, 19.766], [-8.452, 0.798, 19.748], [-6.91, 3.508, 19.75], [-11.526, 0.824, 19.761], [-9.989, 3.532, 19.755], [-13.073, 5.359, 21.313], [-11.529, 2.628, 21.317], [-0.743, 5.349, 21.308], [-14.606, 2.632, 21.306], [-3.829, 5.329, 21.323], [-2.282, 2.619, 21.317], [-6.915, 5.305, 21.307], [-5.372, 2.589, 21.315], [-9.989, 5.33, 21.311], [-8.447, 2.588, 21.304], [-14.61, 0.845, 22.876], [-13.086, 3.562, 22.856], [-2.27, 0.824, 22.866], [-0.744, 3.561, 22.874], [-5.394, 0.783, 22.872], [-3.834, 3.523, 22.865], [-8.446, 0.77, 22.873], [-6.914, 3.491, 22.872], [-11.528, 0.816, 22.859], [-9.962, 3.519, 22.86]]}, "structure_relaxed_in_r2scan": {"lattice_angstrom": [[0.0, 5.44, 0.0], [-15.386, 0.0, 0.0], [4.766, 0.152, 43.124]], "species": ["P", "P", "P", "P", "P", "P", "P", "P", "P", "P", "V", "V", "V", "V", "V", "V", "V", "V", "V", "V", "P", "P", "P", "P", "P", "P", "P", "P", "Si", "Si", "Si", "Si", "Si", "Si", "Si", "Si", "Si", "Si", "Si", "Si", "Si", "Si", "Si", "Si", "Si", "Si", "Si", "Si", "Si", "Si", "Si", "Si", "Si", "Si", "Si", "Si", "Si", "Si", "Si", "Si", "Si", "Si", "Si", "Si", "Si", "Si", "Si", "Si", "Si", "Si", "Si", "Si", "Si", "Si", "Si", "Si", "Si", "Si", "Si", "Si", "Si", "Si", "Si", "Si", "Si", "Si", "Si", "Si", "Si", "Si", "Si", "Si", "Si", "Si", "Si", "Si", "Si", "Si", "Si", "Si", "Si", "Si", "Si", "Si", "Si", "Si", "Si", "Si", "Si", "Si", "Si", "Si", "Si", "Si", "Si", "Si", "Si", "Si", "Si", "Si", "Si", "Si", "Si", "Si", "Si", "Si", "Si", "Si", "Si", "Si", "Si", "Si", "Si", "Si", "Si", "Si", "Si", "Si", "Si", "Si", "Si", "P", "V", "V", "V", "V", "V", "V", "V", "V", "V", "V", "P", "P", "P", "P", "P", "P", "P", "P", "P", "P", "V", "V", "V", "V", "V", "V", "V", "V", "V", "V", "P", "P", "P", "P", "P", "P", "P", "P", "P", "P", "V", "V", "V", "V", "V", "V", "V", "V", "V", "V", "P", "P", "P", "P", "P", "P", "P", "P", "P", "P", "V", "V", "V", "V", "V", "V", "V", "V", "V", "V"], "cartesian_positions_angstrom": [[-2.487, 1.649, -18.672], [-0.941, 4.275, -18.657], [-7.095, 4.35, -18.659], [-14.788, 1.563, -18.64], [-8.646, 1.565, -18.662], [-10.187, 4.262, -18.628], [-11.747, 1.537, -18.613], [-5.531, 1.682, -18.639], [-4.047, 4.398, -18.634], [-13.228, 4.254, -18.602], [-0.944, 0.62, -17.186], [-10.232, 0.642, -17.14], [-7.059, 0.733, -17.134], [-8.645, 3.338, -17.151], [-14.732, 3.357, -17.11], [-2.53, 3.471, -17.106], [-3.975, 0.788, -17.049], [-13.303, 0.631, -17.026], [-5.591, 3.538, -16.998], [-11.677, 3.32, -16.969], [-2.164, 1.785, -15.59], [-5.605, 1.729, -15.578], [-11.666, 5.124, -15.556], [-15.058, 5.032, -15.57], [-7.428, 4.509, -15.543], [-9.892, 2.294, -15.522], [-3.947, 4.455, -15.503], [-13.33, 2.398, -15.484], [-7.688, 5.413, -13.486], [-9.609, 1.402, -13.459], [-1.971, 1.249, -13.418], [-15.298, 0.132, -13.4], [-5.729, 1.24, -13.392], [-3.852, 5.28, -13.396], [-13.432, 1.553, -13.371], [-11.567, 0.144, -13.358], [-1.908, 2.708, -11.566], [0.004, 4.11, -11.553], [-7.691, 4.075, -11.551], [-5.781, 2.696, -11.547], [-9.601, 2.744, -11.534], [-11.514, 4.116, -11.528], [-3.846, 3.995, -11.48], [-13.448, 2.824, -11.454], [-1.912, 1.362, -9.628], [-7.691, 5.435, -9.624], [-9.601, 1.376, -9.615], [-5.774, 1.345, -9.622], [-0.002, 0.011, -9.618], [-3.84, 5.44, -9.619], [-11.519, 0.029, -9.608], [-13.457, 1.367, -9.606], [-5.765, 2.72, -7.704], [-1.922, 2.725, -7.703], [-11.533, 4.086, -7.696], [-9.608, 2.727, -7.69], [-15.381, 4.082, -7.698], [-7.688, 4.082, -7.695], [-13.457, 2.723, -7.685], [-3.843, 4.087, -7.692], [-13.46, 1.36, -5.766], [-9.613, 1.361, -5.77], [-5.766, 1.365, -5.774], [-1.921, 1.364, -5.775], [-11.536, 0.001, -5.77], [-7.688, 0.003, -5.771], [-3.844, 0.003, -5.768], [0.001, 0.001, -5.772], [-11.539, 4.08, -3.846], [-7.693, 4.08, -3.846], [-3.846, 4.08, -3.846], [0.0, 4.08, -3.846], [-9.616, 2.72, -3.846], [-5.77, 2.72, -3.846], [-1.923, 2.72, -3.846], [-13.462, 2.72, -3.846], [-9.616, 1.36, -1.923], [-5.77, 1.36, -1.923], [-1.923, 1.36, -1.923], [-13.462, 1.36, -1.923], [-7.693, 0.0, -1.923], [-3.846, 0.0, -1.923], [0.0, 0.0, -1.923], [-11.539, 0.0, -1.923], [-7.693, 4.08, 0.0], [-3.846, 4.08, 0.0], [0.0, 4.08, 0.0], [-11.539, 4.08, 0.0], [-5.77, 2.72, 0.0], [-1.923, 2.72, 0.0], [-13.462, 2.72, 0.0], [-9.616, 2.72, 0.0], [-5.77, 1.36, 1.923], [-1.923, 1.36, 1.923], [-13.462, 1.36, 1.923], [-9.616, 1.36, 1.923], [-3.846, 0.0, 1.923], [0.0, 0.0, 1.923], [-11.539, 0.0, 1.923], [-7.693, 0.0, 1.923], [-3.846, 4.08, 3.846], [0.0, 4.08, 3.846], [-11.539, 4.08, 3.846], [-7.693, 4.08, 3.846], [-1.923, 2.72, 3.846], [-13.462, 2.72, 3.846], [-9.616, 2.72, 3.846], [-5.77, 2.72, 3.846], [-1.903, 1.357, 5.772], [-13.446, 1.347, 5.747], [-9.57, 1.326, 5.745], [-5.748, 1.363, 5.785], [0.026, 0.003, 5.76], [-11.513, 0.009, 5.743], [-7.653, -0.03, 5.789], [-3.833, -0.002, 5.787], [-1.87, 2.785, 7.647], [-11.492, 4.004, 7.581], [-9.582, 2.684, 7.648], [-13.416, 2.711, 7.651], [-7.662, 4.034, 7.72], [-3.816, 4.082, 7.725], [-15.326, 4.092, 7.681], [-5.732, 2.695, 7.739], [-1.839, 1.5, 9.571], [-11.482, 5.264, 9.506], [-9.644, 1.283, 9.515], [0.077, 0.081, 9.551], [-13.306, 1.308, 9.515], [-3.7, 0.02, 9.632], [-5.73, 1.301, 9.648], [-7.72, 5.388, 9.64], [-2.814, 4.744, 11.756], [-2.394, 2.334, 11.733], [-11.49, 4.37, 11.708], [-12.724, 1.982, 11.695], [-9.902, 1.845, 11.774], [-15.209, 2.376, 11.692], [-5.792, 2.264, 11.792], [0.29, 4.763, 11.74], [-8.305, 4.66, 11.828], [-5.429, 4.503, 11.896], [-3.948, 3.449, 13.536], [-11.542, 0.836, 13.498], [-9.967, 3.571, 13.509], [-13.183, 3.609, 13.449], [-2.345, 0.813, 13.606], [-8.499, 0.867, 13.599], [-14.606, 0.911, 13.534], [-5.433, 0.716, 13.616], [-0.912, 3.564, 13.551], [-6.935, 3.552, 13.61], [-11.587, 2.67, 15.002], [-3.869, 5.296, 15.095], [-13.091, 5.386, 15.008], [-10.041, 5.356, 15.041], [-2.367, 2.612, 15.114], [-5.43, 2.569, 15.121], [-8.501, 2.643, 15.085], [-6.979, 5.335, 15.112], [-0.775, 5.378, 15.061], [-14.677, 2.688, 15.051], [-11.575, 0.859, 16.635], [-5.414, 0.794, 16.696], [-10.056, 3.552, 16.652], [-3.885, 3.521, 16.687], [-13.103, 3.577, 16.63], [-6.961, 3.526, 16.69], [-2.328, 0.822, 16.676], [-8.514, 0.822, 16.674], [-14.622, 0.866, 16.638], [-0.8, 3.573, 16.663], [-13.097, 1.779, 18.197], [-11.572, 4.488, 18.204], [-0.788, 1.764, 18.204], [-14.634, 4.495, 18.197], [-3.878, 1.724, 18.235], [-2.341, 4.463, 18.225], [-6.963, 1.718, 18.228], [-5.42, 4.433, 18.239], [-10.04, 1.75, 18.207], [-8.505, 4.447, 18.219], [-14.628, 0.864, 19.774], [-13.104, 3.578, 19.782], [-2.323, 0.834, 19.792], [-0.789, 3.577, 19.781], [-5.422, 0.798, 19.8], [-3.875, 3.533, 19.801], [-8.508, 0.806, 19.789], [-6.964, 3.52, 19.798], [-11.57, 0.84, 19.787], [-10.037, 3.544, 19.79], [-13.113, 5.381, 21.342], [-11.58, 2.64, 21.354], [-0.776, 5.383, 21.336], [-14.645, 2.666, 21.335], [-3.861, 5.347, 21.359], [-2.314, 2.648, 21.348], [-6.964, 5.311, 21.348], [-5.415, 2.6, 21.355], [-10.038, 5.333, 21.351], [-8.498, 2.595, 21.346], [-14.643, 0.882, 22.907], [-13.132, 3.582, 22.914], [-2.3, 0.854, 22.917], [-0.787, 3.6, 22.914], [-5.429, 0.787, 22.919], [-3.866, 3.538, 22.915], [-8.498, 0.775, 22.931], [-6.952, 3.494, 22.936], [-11.573, 0.826, 22.913], [-10.017, 3.52, 22.918]]}}, {"contact_face": "(0001)", "contact_strains_percent": [1.8, -0.2], "area_angstrom2": 104.6, "formula": "P70Si130V60", "electron_barrier_eV": 0.45, "hole_barrier_eV": 0.67, "interface_energy_J_per_m2": 1.65, "rough_electron_barriers_at_the_semiconductors_upper_and_lower_faces_from_the_field_in_its_middle_eV": [0.51, 0.39], "k_mesh": [6, 2, 1], "largest_force_eV_per_angstrom": 0.056, "relaxation_settled": true, "thickest_mixed_layer_angstrom": 0.0, "contact_atoms": 130, "contact_atoms_over_3.6_angstrom_from_the_semiconductors": 107, "structure_from_the_learned_potential": {"lattice_angstrom": [[0.0, 5.44, 0.0], [-19.232, 0.0, 0.0], [-4.189, 0.661, 42.41]], "species": ["P", "P", "P", "P", "P", "P", "P", "P", "P", "P", "P", "P", "V", "V", "V", "V", "V", "V", "V", "V", "V", "V", "V", "V", "P", "P", "P", "P", "P", "P", "P", "P", "P", "P", "Si", "Si", "Si", "Si", "Si", "Si", "Si", "Si", "Si", "Si", "Si", "Si", "Si", "Si", "Si", "Si", "Si", "Si", "Si", "Si", "Si", "Si", "Si", "Si", "Si", "Si", "Si", "Si", "Si", "Si", "Si", "Si", "Si", "Si", "Si", "Si", "Si", "Si", "Si", "Si", "Si", "Si", "Si", "Si", "Si", "Si", "Si", "Si", "Si", "Si", "Si", "Si", "Si", "Si", "Si", "Si", "Si", "Si", "Si", "Si", "Si", "Si", "Si", "Si", "Si", "Si", "Si", "Si", "Si", "Si", "Si", "Si", "Si", "Si", "Si", "Si", "Si", "Si", "Si", "Si", "Si", "Si", "Si", "Si", "Si", "Si", "Si", "Si", "Si", "Si", "Si", "Si", "Si", "Si", "Si", "Si", "Si", "Si", "Si", "Si", "Si", "Si", "Si", "Si", "Si", "Si", "Si", "Si", "Si", "Si", "Si", "Si", "Si", "Si", "Si", "Si", "Si", "Si", "Si", "Si", "Si", "Si", "Si", "Si", "Si", "Si", "Si", "Si", "Si", "Si", "P", "P", "P", "P", "P", "P", "P", "P", "P", "P", "P", "P", "V", "V", "V", "V", "V", "V", "V", "V", "V", "V", "V", "V", "P", "P", "P", "P", "P", "P", "P", "P", "P", "P", "P", "P", "V", "V", "V", "V", "V", "V", "V", "V", "V", "V", "V", "V", "P", "P", "P", "P", "P", "P", "P", "P", "P", "P", "P", "P", "V", "V", "V", "V", "V", "V", "V", "V", "V", "V", "V", "V", "P", "P", "P", "P", "P", "P", "P", "P", "P", "P", "P", "P", "V", "V", "V", "V", "V", "V", "V", "V", "V", "V", "V", "V"], "cartesian_positions_angstrom": [[-6.139, 1.457, -16.704], [-9.245, 1.463, -16.707], [-7.695, 4.212, -16.697], [-14.054, 4.108, -16.622], [-1.296, 4.102, -16.62], [-4.547, 4.136, -16.681], [-10.829, 4.147, -16.688], [-12.421, 1.404, -16.65], [-2.943, 1.396, -16.644], [-17.286, 4.061, -16.544], [-18.936, 1.323, -16.536], [-15.638, 1.325, -16.538], [-12.476, 3.264, -15.206], [-2.883, 3.263, -15.205], [-6.152, 3.285, -15.212], [-9.235, 3.288, -15.208], [-4.536, 0.522, -15.209], [-10.835, 0.531, -15.208], [-15.608, 3.167, -15.034], [-18.97, 3.167, -15.036], [-7.69, 0.678, -15.069], [-1.455, 0.442, -14.998], [-13.898, 0.444, -14.997], [-17.288, 0.411, -14.951], [-7.688, 4.283, -13.724], [-13.878, 2.278, -13.614], [-1.471, 2.277, -13.618], [-17.29, 2.271, -13.589], [-12.064, 4.921, -13.594], [-3.29, 4.929, -13.595], [-5.9, 1.591, -13.618], [-9.472, 1.59, -13.612], [-15.568, 4.999, -13.533], [-19.013, 4.998, -13.535], [-5.708, 2.62, -11.608], [-9.661, 2.62, -11.604], [-11.606, 4.03, -11.563], [-3.756, 4.027, -11.571], [-7.684, 3.884, -11.53], [-13.578, 2.806, -11.45], [-1.783, 2.804, -11.454], [-15.431, 4.219, -11.422], [-19.161, 4.218, -11.425], [-17.296, 2.843, -11.416], [-7.684, 5.41, -9.707], [-3.815, 5.414, -9.653], [-11.553, 5.418, -9.648], [-5.735, 1.307, -9.658], [-9.63, 1.308, -9.654], [-13.466, 1.362, -9.603], [-1.901, 1.36, -9.607], [-17.299, 1.435, -9.544], [-15.404, 0.088, -9.522], [-19.194, 0.087, -9.524], [-5.764, 2.699, -7.735], [-9.609, 2.7, -7.732], [-7.686, 4.067, -7.748], [-3.846, 4.075, -7.709], [-11.526, 4.077, -7.706], [-1.925, 2.731, -7.689], [-13.448, 2.733, -7.686], [-0.004, 4.1, -7.658], [-15.368, 4.1, -7.656], [-17.303, 2.777, -7.636], [-13.446, 1.364, -5.769], [-9.603, 1.361, -5.784], [-5.773, 1.362, -5.786], [-1.933, 1.364, -5.77], [-17.305, 1.363, -5.758], [-11.525, -0.0, -5.777], [-7.689, -0.015, -5.797], [-3.854, -0.002, -5.778], [-0.007, 0.019, -5.748], [-15.373, 0.019, -5.747], [-11.539, 4.08, -3.846], [-7.693, 4.08, -3.846], [-3.846, 4.08, -3.846], [0.0, 4.08, -3.846], [-15.386, 4.08, -3.846], [-9.616, 2.72, -3.846], [-5.77, 2.72, -3.846], [-1.923, 2.72, -3.846], [-17.309, 2.72, -3.846], [-13.462, 2.72, -3.846], [-9.616, 1.36, -1.923], [-5.77, 1.36, -1.923], [-1.923, 1.36, -1.923], [-17.309, 1.36, -1.923], [-13.462, 1.36, -1.923], [-7.693, 0.0, -1.923], [-3.846, 0.0, -1.923], [-19.232, 0.0, -1.923], [-15.386, 0.0, -1.923], [-11.539, 0.0, -1.923], [-7.693, 4.08, 0.0], [-3.846, 4.08, 0.0], [0.0, 4.08, 0.0], [-15.386, 4.08, 0.0], [-11.539, 4.08, 0.0], [-5.77, 2.72, 0.0], [-1.923, 2.72, 0.0], [-17.309, 2.72, 0.0], [-13.462, 2.72, 0.0], [-9.616, 2.72, 0.0], [-5.77, 1.36, 1.923], [-1.923, 1.36, 1.923], [-17.309, 1.36, 1.923], [-13.462, 1.36, 1.923], [-9.616, 1.36, 1.923], [-3.846, 0.0, 1.923], [-19.232, 0.0, 1.923], [-15.386, 0.0, 1.923], [-11.539, 0.0, 1.923], [-7.693, 0.0, 1.923], [-3.846, 4.08, 3.846], [0.0, 4.08, 3.846], [-15.386, 4.08, 3.846], [-11.539, 4.08, 3.846], [-7.693, 4.08, 3.846], [-1.923, 2.72, 3.846], [-17.309, 2.72, 3.846], [-13.462, 2.72, 3.846], [-9.616, 2.72, 3.846], [-5.77, 2.72, 3.846], [-1.951, 1.369, 5.808], [-17.338, 1.349, 5.751], [-13.466, 1.345, 5.731], [-9.594, 1.349, 5.751], [-5.749, 1.368, 5.808], [-0.036, -0.008, 5.78], [-15.402, 0.018, 5.734], [-11.531, 0.017, 5.735], [-7.666, -0.008, 5.78], [-3.85, -0.034, 5.842], [-13.469, 2.736, 7.606], [-11.547, 4.069, 7.615], [-15.39, 4.069, 7.614], [-17.318, 2.739, 7.641], [-9.621, 2.738, 7.643], [-7.677, 4.059, 7.704], [-0.029, 4.059, 7.704], [-1.959, 2.686, 7.79], [-5.75, 2.684, 7.791], [-3.854, 4.1, 7.86], [-11.584, 0.019, 9.49], [-15.36, 0.02, 9.488], [-13.472, 1.357, 9.485], [-17.258, 1.35, 9.52], [-9.685, 1.35, 9.523], [-19.176, 0.035, 9.588], [-7.768, 0.034, 9.589], [-1.915, 1.304, 9.745], [-5.794, 1.301, 9.745], [-3.854, 5.358, 9.927], [-13.473, 2.715, 11.366], [-15.303, 4.116, 11.375], [-11.642, 4.117, 11.378], [-17.141, 2.716, 11.393], [-9.804, 2.717, 11.397], [-19.004, 4.101, 11.452], [-7.939, 4.101, 11.456], [-1.691, 2.762, 11.593], [-6.018, 2.761, 11.594], [-3.853, 3.933, 12.026], [-16.846, 2.058, 13.519], [-10.102, 2.062, 13.523], [-13.477, 2.064, 13.505], [-11.792, 4.783, 13.523], [-15.159, 4.781, 13.521], [-18.485, 4.772, 13.557], [-8.456, 4.778, 13.559], [-6.81, 2.051, 13.597], [-0.895, 2.049, 13.596], [-5.364, 4.833, 13.649], [-2.336, 4.831, 13.648], [-3.85, 2.044, 13.69], [-11.799, 1.196, 14.925], [-15.154, 1.191, 14.925], [-8.496, 1.176, 14.997], [-18.442, 1.168, 14.997], [-13.479, 3.912, 14.975], [-10.141, 3.905, 15.003], [-16.806, 3.898, 15.004], [-6.923, 3.872, 15.124], [-0.778, 3.865, 15.126], [-3.848, 3.859, 15.224], [-5.373, 1.146, 15.194], [-2.325, 1.142, 15.194], [-13.48, 0.312, 16.486], [-10.203, 0.301, 16.525], [-16.746, 0.29, 16.529], [-15.119, 3.008, 16.508], [-11.837, 3.015, 16.506], [-8.597, 2.987, 16.59], [-18.344, 2.975, 16.595], [-7.011, 0.263, 16.658], [-0.691, 0.253, 16.662], [-5.424, 2.965, 16.724], [-2.274, 2.959, 16.726], [-3.848, 0.236, 16.75], [-7.044, 3.882, 18.167], [-5.448, 1.15, 18.218], [-10.24, 3.906, 18.052], [-8.639, 1.174, 18.109], [-13.484, 3.91, 18.011], [-11.857, 1.187, 18.022], [-16.713, 3.896, 18.063], [-15.106, 1.181, 18.029], [-0.656, 3.871, 18.175], [-18.303, 1.162, 18.121], [-3.846, 3.861, 18.239], [-2.246, 1.143, 18.222], [-5.452, 4.766, 19.734], [-3.844, 2.037, 19.751], [-8.663, 4.792, 19.645], [-7.058, 2.061, 19.697], [-11.875, 4.803, 19.562], [-10.268, 2.084, 19.596], [-15.09, 4.798, 19.578], [-13.484, 2.085, 19.558], [-18.282, 4.78, 19.668], [-16.688, 2.074, 19.62], [-2.239, 4.759, 19.741], [-0.642, 2.05, 19.713], [-7.073, 3.886, 21.21], [-5.458, 1.152, 21.245], [-10.286, 3.909, 21.124], [-8.684, 1.179, 21.166], [-13.482, 3.911, 21.096], [-11.885, 1.193, 21.097], [-16.673, 3.892, 21.161], [-15.077, 1.184, 21.121], [-0.635, 3.866, 21.24], [-18.268, 1.157, 21.204], [-3.842, 3.862, 21.263], [-2.235, 1.138, 21.261], [-5.467, 2.98, 22.765], [-3.849, 0.242, 22.792], [-8.7, 3.007, 22.691], [-7.09, 0.275, 22.73], [-11.888, 3.018, 22.63], [-10.299, 0.294, 22.651], [-15.059, 3.007, 22.663], [-13.472, 0.294, 22.633], [-18.258, 2.978, 22.742], [-16.652, 0.273, 22.701], [-2.237, 2.955, 22.795], [-0.63, 0.24, 22.779], [-7.099, 3.885, 24.239], [-5.476, 1.153, 24.285], [-10.315, 3.925, 24.171], [-8.723, 1.186, 24.202], [-13.456, 3.928, 24.164], [-11.888, 1.211, 24.16], [-16.644, 3.89, 24.225], [-15.036, 1.191, 24.189], [-0.636, 3.837, 24.324], [-18.249, 1.155, 24.274], [-3.846, 3.835, 24.328], [-2.238, 1.124, 24.344]]}, "structure_relaxed_in_r2scan": {"lattice_angstrom": [[0.0, 5.44, 0.0], [-19.232, 0.0, 0.0], [-4.183, 0.677, 42.47]], "species": ["P", "P", "P", "P", "P", "P", "P", "P", "P", "P", "P", "P", "V", "V", "V", "V", "V", "V", "V", "V", "V", "V", "V", "V", "P", "P", "P", "P", "P", "P", "P", "P", "P", "P", "Si", "Si", "Si", "Si", "Si", "Si", "Si", "Si", "Si", "Si", "Si", "Si", "Si", "Si", "Si", "Si", "Si", "Si", "Si", "Si", "Si", "Si", "Si", "Si", "Si", "Si", "Si", "Si", "Si", "Si", "Si", "Si", "Si", "Si", "Si", "Si", "Si", "Si", "Si", "Si", "Si", "Si", "Si", "Si", "Si", "Si", "Si", "Si", "Si", "Si", "Si", "Si", "Si", "Si", "Si", "Si", "Si", "Si", "Si", "Si", "Si", "Si", "Si", "Si", "Si", "Si", "Si", "Si", "Si", "Si", "Si", "Si", "Si", "Si", "Si", "Si", "Si", "Si", "Si", "Si", "Si", "Si", "Si", "Si", "Si", "Si", "Si", "Si", "Si", "Si", "Si", "Si", "Si", "Si", "Si", "Si", "Si", "Si", "Si", "Si", "Si", "Si", "Si", "Si", "Si", "Si", "Si", "Si", "Si", "Si", "Si", "Si", "Si", "Si", "Si", "Si", "Si", "Si", "Si", "Si", "Si", "Si", "Si", "Si", "Si", "Si", "Si", "Si", "Si", "Si", "P", "P", "P", "P", "P", "P", "P", "P", "P", "P", "P", "P", "V", "V", "V", "V", "V", "V", "V", "V", "V", "V", "V", "V", "P", "P", "P", "P", "P", "P", "P", "P", "P", "P", "P", "P", "V", "V", "V", "V", "V", "V", "V", "V", "V", "V", "V", "V", "P", "P", "P", "P", "P", "P", "P", "P", "P", "P", "P", "P", "V", "V", "V", "V", "V", "V", "V", "V", "V", "V", "V", "V", "P", "P", "P", "P", "P", "P", "P", "P", "P", "P", "P", "P", "V", "V", "V", "V", "V", "V", "V", "V", "V", "V", "V", "V"], "cartesian_positions_angstrom": [[-6.13, 1.463, -16.73], [-9.26, 1.469, -16.734], [-7.698, 4.242, -16.737], [-14.064, 4.084, -16.621], [-1.293, 4.077, -16.618], [-4.532, 4.123, -16.707], [-10.85, 4.133, -16.713], [-12.436, 1.386, -16.664], [-2.935, 1.377, -16.657], [-17.291, 4.03, -16.56], [-18.929, 1.309, -16.569], [-15.653, 1.314, -16.571], [-12.453, 3.232, -15.206], [-2.912, 3.231, -15.207], [-6.18, 3.292, -15.228], [-9.211, 3.295, -15.226], [-4.562, 0.491, -15.224], [-10.817, 0.499, -15.225], [-15.614, 3.151, -15.024], [-18.974, 3.147, -15.024], [-7.696, 0.674, -15.118], [-1.448, 0.445, -15.023], [-13.915, 0.45, -15.024], [-17.292, 0.381, -14.949], [-7.693, 4.298, -13.717], [-13.896, 2.266, -13.61], [-1.465, 2.264, -13.613], [-17.295, 2.239, -13.583], [-12.067, 4.9, -13.602], [-3.297, 4.903, -13.604], [-5.881, 1.62, -13.623], [-9.5, 1.622, -13.621], [-15.563, 4.972, -13.546], [-19.027, 4.972, -13.548], [-5.708, 2.628, -11.598], [-9.666, 2.626, -11.594], [-11.612, 4.043, -11.56], [-3.758, 4.042, -11.564], [-7.687, 3.896, -11.516], [-13.577, 2.794, -11.44], [-1.792, 2.793, -11.444], [-15.436, 4.209, -11.416], [-19.165, 4.208, -11.419], [-17.3, 2.819, -11.406], [-7.687, 5.424, -9.706], [-3.814, 5.414, -9.643], [-11.56, 5.415, -9.64], [-5.73, 1.313, -9.653], [-9.644, 1.312, -9.65], [-13.472, 1.357, -9.598], [-1.901, 1.357, -9.6], [-17.303, 1.427, -9.534], [-15.409, 0.08, -9.518], [-19.196, 0.08, -9.521], [-5.767, 2.705, -7.736], [-9.609, 2.705, -7.734], [-7.688, 4.074, -7.751], [-3.846, 4.074, -7.706], [-11.531, 4.074, -7.704], [-1.926, 2.729, -7.687], [-13.451, 2.729, -7.685], [-0.006, 4.095, -7.656], [-15.371, 4.095, -7.655], [-17.305, 2.774, -7.634], [-13.448, 1.363, -5.767], [-9.605, 1.364, -5.786], [-5.775, 1.364, -5.787], [-1.933, 1.363, -5.768], [-17.307, 1.361, -5.757], [-11.525, -0.002, -5.778], [-7.69, -0.014, -5.798], [-3.855, -0.002, -5.779], [-0.008, 0.015, -5.749], [-15.373, 0.016, -5.748], [-11.539, 4.08, -3.846], [-7.693, 4.08, -3.846], [-3.846, 4.08, -3.846], [0.0, 4.08, -3.846], [-15.386, 4.08, -3.846], [-9.616, 2.72, -3.846], [-5.77, 2.72, -3.846], [-1.923, 2.72, -3.846], [-17.309, 2.72, -3.846], [-13.462, 2.72, -3.846], [-9.616, 1.36, -1.923], [-5.77, 1.36, -1.923], [-1.923, 1.36, -1.923], [-17.309, 1.36, -1.923], [-13.462, 1.36, -1.923], [-7.693, 0.0, -1.923], [-3.846, 0.0, -1.923], [-19.232, 0.0, -1.923], [-15.386, 0.0, -1.923], [-11.539, 0.0, -1.923], [-7.693, 4.08, 0.0], [-3.846, 4.08, 0.0], [0.0, 4.08, 0.0], [-15.386, 4.08, 0.0], [-11.539, 4.08, 0.0], [-5.77, 2.72, 0.0], [-1.923, 2.72, 0.0], [-17.309, 2.72, 0.0], [-13.462, 2.72, 0.0], [-9.616, 2.72, 0.0], [-5.77, 1.36, 1.923], [-1.923, 1.36, 1.923], [-17.309, 1.36, 1.923], [-13.462, 1.36, 1.923], [-9.616, 1.36, 1.923], [-3.846, 0.0, 1.923], [-19.232, 0.0, 1.923], [-15.386, 0.0, 1.923], [-11.539, 0.0, 1.923], [-7.693, 0.0, 1.923], [-3.846, 4.08, 3.846], [0.0, 4.08, 3.846], [-15.386, 4.08, 3.846], [-11.539, 4.08, 3.846], [-7.693, 4.08, 3.846], [-1.923, 2.72, 3.846], [-17.309, 2.72, 3.846], [-13.462, 2.72, 3.846], [-9.616, 2.72, 3.846], [-5.77, 2.72, 3.846], [-1.953, 1.369, 5.809], [-17.338, 1.348, 5.751], [-13.465, 1.348, 5.73], [-9.592, 1.349, 5.752], [-5.746, 1.369, 5.809], [-0.037, -0.009, 5.78], [-15.4, 0.02, 5.731], [-11.53, 0.02, 5.731], [-7.661, -0.008, 5.78], [-3.849, -0.037, 5.843], [-13.466, 2.742, 7.601], [-11.545, 4.073, 7.608], [-15.388, 4.073, 7.608], [-17.315, 2.744, 7.636], [-9.618, 2.744, 7.637], [-7.673, 4.058, 7.704], [-0.028, 4.058, 7.703], [-1.955, 2.68, 7.792], [-5.747, 2.68, 7.792], [-3.851, 4.089, 7.859], [-11.578, 0.026, 9.477], [-15.359, 0.025, 9.477], [-13.469, 1.362, 9.476], [-17.259, 1.354, 9.508], [-9.678, 1.356, 9.511], [-19.176, 0.04, 9.576], [-7.761, 0.04, 9.578], [-1.922, 1.297, 9.744], [-5.784, 1.298, 9.745], [-3.853, 5.334, 9.931], [-13.47, 2.722, 11.351], [-15.304, 4.125, 11.358], [-11.637, 4.126, 11.359], [-17.142, 2.722, 11.377], [-9.797, 2.725, 11.38], [-19.006, 4.113, 11.436], [-7.932, 4.116, 11.441], [-1.689, 2.762, 11.584], [-6.019, 2.761, 11.587], [-3.856, 3.927, 12.052], [-16.843, 2.069, 13.514], [-10.102, 2.074, 13.517], [-13.475, 2.076, 13.503], [-11.791, 4.796, 13.514], [-15.159, 4.794, 13.514], [-18.469, 4.79, 13.543], [-8.469, 4.795, 13.548], [-6.83, 2.055, 13.578], [-0.874, 2.052, 13.572], [-5.417, 4.855, 13.601], [-2.281, 4.851, 13.595], [-3.846, 2.003, 13.648], [-11.801, 1.203, 14.919], [-15.148, 1.201, 14.918], [-8.516, 1.18, 14.992], [-18.432, 1.171, 14.991], [-13.476, 3.917, 14.958], [-10.155, 3.908, 14.988], [-16.796, 3.9, 14.987], [-6.941, 3.866, 15.089], [-0.761, 3.861, 15.089], [-3.84, 3.86, 15.113], [-5.371, 1.148, 15.166], [-2.314, 1.144, 15.17], [-13.478, 0.314, 16.503], [-10.212, 0.302, 16.54], [-16.738, 0.29, 16.545], [-15.114, 3.024, 16.519], [-11.842, 3.029, 16.516], [-8.602, 2.999, 16.596], [-18.338, 2.984, 16.6], [-7.008, 0.259, 16.655], [-0.69, 0.246, 16.654], [-5.417, 2.973, 16.7], [-2.274, 2.966, 16.698], [-3.844, 0.218, 16.721], [-7.036, 3.88, 18.162], [-5.43, 1.147, 18.205], [-10.246, 3.914, 18.064], [-8.639, 1.178, 18.107], [-13.482, 3.919, 18.027], [-11.861, 1.197, 18.026], [-16.706, 3.902, 18.074], [-15.098, 1.191, 18.035], [-0.662, 3.87, 18.173], [-18.304, 1.165, 18.118], [-3.84, 3.86, 18.222], [-2.256, 1.138, 18.214], [-5.439, 4.764, 19.74], [-3.839, 2.035, 19.754], [-8.654, 4.799, 19.657], [-7.044, 2.06, 19.701], [-11.874, 4.818, 19.584], [-10.264, 2.093, 19.612], [-15.093, 4.811, 19.601], [-13.485, 2.097, 19.579], [-18.287, 4.783, 19.68], [-16.693, 2.079, 19.636], [-2.241, 4.758, 19.745], [-0.648, 2.047, 19.716], [-7.059, 3.885, 21.22], [-5.445, 1.144, 21.26], [-10.283, 3.922, 21.141], [-8.672, 1.185, 21.178], [-13.48, 3.926, 21.118], [-11.882, 1.208, 21.116], [-16.68, 3.897, 21.175], [-15.081, 1.193, 21.139], [-0.642, 3.861, 21.257], [-18.276, 1.157, 21.217], [-3.834, 3.856, 21.28], [-2.235, 1.134, 21.283], [-5.457, 2.968, 22.789], [-3.843, 0.234, 22.811], [-8.695, 3.013, 22.716], [-7.081, 0.27, 22.752], [-11.885, 3.035, 22.653], [-10.297, 0.308, 22.676], [-15.059, 3.015, 22.692], [-13.468, 0.31, 22.662], [-18.264, 2.971, 22.766], [-16.657, 0.273, 22.725], [-2.235, 2.947, 22.815], [-0.632, 0.235, 22.797], [-7.089, 3.882, 24.269], [-5.472, 1.15, 24.329], [-10.309, 3.938, 24.206], [-8.715, 1.188, 24.234], [-13.453, 3.941, 24.197], [-11.882, 1.241, 24.185], [-16.647, 3.89, 24.254], [-15.037, 1.194, 24.22], [-0.636, 3.834, 24.358], [-18.25, 1.155, 24.315], [-3.843, 3.827, 24.366], [-2.238, 1.11, 24.391]]}}, {"contact_face": "(0001)", "contact_strains_percent": [1.8, -0.2], "area_angstrom2": 104.6, "formula": "P51Si131V60", "electron_barrier_eV": 0.61, "hole_barrier_eV": 0.51, "interface_energy_J_per_m2": 1.79, "rough_electron_barriers_at_the_semiconductors_upper_and_lower_faces_from_the_field_in_its_middle_eV": [0.54, 0.68], "k_mesh": [4, 2, 1], "largest_force_eV_per_angstrom": 0.062, "relaxation_settled": true, "thickest_mixed_layer_angstrom": 0.0, "contact_atoms": 111, "contact_atoms_over_3.6_angstrom_from_the_semiconductors": 70, "structure_from_the_learned_potential": {"lattice_angstrom": [[-7.693, 5.44, 0.0], [-3.846, -10.879, 0.0], [2.074, -5.385, 39.266]], "species": ["V", "V", "V", "V", "V", "V", "V", "V", "V", "V", "V", "V", "P", "P", "P", "P", "P", "P", "P", "P", "P", "P", "P", "P", "V", "V", "V", "V", "V", "V", "V", "V", "V", "V", "V", "V", "P", "P", "Si", "Si", "Si", "Si", "Si", "Si", "Si", "Si", "Si", "Si", "Si", "Si", "Si", "Si", "Si", "Si", "Si", "Si", "Si", "Si", "Si", "Si", "Si", "Si", "Si", "Si", "Si", "Si", "Si", "Si", "Si", "Si", "Si", "Si", "Si", "Si", "Si", "Si", "Si", "Si", "Si", "Si", "Si", "Si", "Si", "Si", "Si", "Si", "Si", "Si", "Si", "Si", "Si", "Si", "Si", "Si", "Si", "Si", "Si", "Si", "Si", "Si", "Si", "Si", "Si", "Si", "Si", "Si", "Si", "Si", "Si", "Si", "Si", "Si", "Si", "Si", "Si", "Si", "Si", "Si", "Si", "Si", "Si", "Si", "Si", "Si", "Si", "Si", "Si", "Si", "Si", "Si", "Si", "Si", "Si", "Si", "Si", "Si", "Si", "Si", "Si", "Si", "Si", "Si", "Si", "Si", "Si", "Si", "Si", "Si", "Si", "Si", "Si", "Si", "Si", "Si", "Si", "Si", "Si", "Si", "Si", "Si", "Si", "Si", "Si", "Si", "Si", "Si", "Si", "Si", "Si", "P", "V", "V", "V", "V", "V", "V", "V", "V", "V", "V", "V", "V", "P", "P", "P", "P", "P", "P", "P", "P", "P", "P", "P", "P", "V", "V", "V", "V", "V", "V", "V", "V", "V", "V", "V", "V", "P", "P", "P", "P", "P", "P", "P", "P", "P", "P", "P", "P", "V", "V", "V", "V", "V", "V", "V", "V", "V", "V", "V", "V", "P", "P", "P", "P", "P", "P", "P", "P", "P", "P", "P", "P"], "cartesian_positions_angstrom": [[-5.275, -9.526, -16.618], [-1.76, -1.83, -16.61], [-7.835, -7.704, -16.612], [-10.389, -5.907, -16.606], [-4.315, -0.026, -16.599], [-6.888, 1.796, -16.594], [-4.962, -6.337, -16.587], [-10.071, -2.708, -16.59], [-4.628, -3.209, -16.578], [-2.083, -5.002, -16.58], [-7.499, -4.54, -16.574], [-7.213, -1.389, -16.574], [-7.647, 3.482, -15.071], [-2.478, -0.149, -15.076], [-6.03, -7.856, -15.071], [-5.04, 1.667, -15.068], [-3.429, -9.664, -15.068], [-8.555, -6.049, -15.029], [-2.786, -3.314, -15.022], [-5.38, -1.563, -15.028], [-7.954, 0.291, -15.021], [-8.275, -2.887, -15.015], [-3.18, -6.484, -15.009], [-5.66, -4.679, -14.965], [-4.338, -0.066, -13.636], [-5.276, -9.518, -13.632], [-6.84, 1.817, -13.594], [-10.406, -5.956, -13.587], [-1.759, -1.758, -13.537], [-7.862, -7.746, -13.539], [-2.073, -5.0, -13.521], [-7.487, -4.544, -13.512], [-5.059, -6.438, -13.496], [-10.112, -2.695, -13.515], [-4.552, -3.135, -13.478], [-7.197, -1.376, -13.498], [-3.489, -9.736, -12.171], [-6.081, 0.182, -12.144], [-5.952, -8.148, -11.753], [-3.648, -1.43, -11.743], [-3.476, -6.098, -11.749], [-6.186, -3.264, -11.733], [-2.053, -3.287, -11.701], [-7.454, -6.239, -11.701], [-5.668, 2.822, -11.668], [-7.773, 3.979, -11.665], [-8.629, -3.255, -11.662], [-8.722, -0.842, -11.652], [-3.865, -10.846, -9.75], [-5.738, 1.327, -9.748], [-3.808, -0.081, -9.72], [-5.802, -9.452, -9.72], [-7.807, 0.086, -9.613], [-9.488, -4.172, -9.61], [-3.814, -5.358, -9.549], [-5.805, -4.092, -9.55], [-7.625, -5.555, -9.468], [-1.956, -3.947, -9.46], [-5.787, 2.666, -7.741], [-7.654, 4.14, -7.738], [-5.747, -8.222, -7.7], [-9.595, -2.738, -7.732], [-3.856, -1.293, -7.692], [-7.709, -1.33, -7.724], [-3.839, -6.834, -7.718], [-5.772, -2.665, -7.694], [-1.915, -2.584, -7.613], [-7.68, -6.923, -7.623], [-5.766, -4.071, -5.787], [-5.793, 1.368, -5.775], [-1.927, -4.066, -5.772], [-5.746, -9.542, -5.76], [-9.596, -4.071, -5.778], [-3.859, 0.029, -5.757], [-7.685, -5.451, -5.773], [0.034, -0.003, -5.773], [-3.846, -5.448, -5.79], [-7.707, 0.001, -5.773], [-3.846, -1.36, -3.846], [-7.693, -6.8, -3.846], [-7.693, 4.08, -3.846], [-3.846, -6.8, -3.846], [-7.693, -1.36, -3.846], [-5.77, -8.159, -3.846], [-5.77, -2.72, -3.846], [-9.616, -2.72, -3.846], [-1.923, -2.72, -3.846], [-5.77, 2.72, -3.846], [-5.77, -9.519, -1.923], [-5.77, -4.08, -1.923], [-9.616, -4.08, -1.923], [-1.923, -4.08, -1.923], [-5.77, 1.36, -1.923], [-3.846, -5.44, -1.923], [-3.846, 0.0, -1.923], [-7.693, 0.0, -1.923], [0.0, 0.0, -1.923], [-7.693, -5.44, -1.923], [-3.846, -6.8, 0.0], [-3.846, -1.36, 0.0], [-7.693, -1.36, 0.0], [-7.693, 4.08, 0.0], [-7.693, -6.8, 0.0], [-1.923, -2.72, 0.0], [-5.77, -8.159, 0.0], [-5.77, 2.72, 0.0], [-9.616, -2.72, 0.0], [-5.77, -2.72, 0.0], [-1.923, -4.08, 1.923], [-5.77, -9.519, 1.923], [-5.77, 1.36, 1.923], [-9.616, -4.08, 1.923], [-5.77, -4.08, 1.923], [0.0, 0.0, 1.923], [-3.846, -5.44, 1.923], [-7.693, -5.44, 1.923], [-7.693, 0.0, 1.923], [-3.846, 0.0, 1.923], [-7.693, 4.08, 3.846], [-3.846, -6.8, 3.846], [-7.693, -6.8, 3.846], [-7.693, -1.36, 3.846], [-3.846, -1.36, 3.846], [-9.616, -2.72, 3.846], [-1.923, -2.72, 3.846], [-5.77, -2.72, 3.846], [-5.77, 2.72, 3.846], [-5.77, -8.159, 3.846], [-9.618, -4.083, 5.758], [-1.902, -4.057, 5.79], [-5.766, -4.05, 5.812], [-5.805, 1.348, 5.765], [-5.771, -9.571, 5.732], [-7.698, -0.026, 5.794], [0.008, -0.032, 5.798], [-3.88, -0.01, 5.783], [-7.699, -5.413, 5.734], [-3.828, -5.408, 5.761], [-7.752, -6.896, 7.535], [-5.771, -8.097, 7.53], [-3.807, -6.848, 7.611], [-9.561, -2.729, 7.676], [-1.96, -2.671, 7.714], [-3.861, -1.348, 7.732], [-5.815, 2.668, 7.712], [-7.69, -1.332, 7.775], [-7.702, 4.106, 7.79], [-5.778, -2.745, 7.815], [-7.744, -5.692, 9.474], [-5.764, -9.253, 9.505], [-5.808, -4.398, 9.557], [-3.85, -10.603, 9.562], [-2.124, -4.04, 9.593], [-3.674, 0.064, 9.607], [-9.436, -4.077, 9.596], [-3.803, -5.671, 9.61], [-7.805, 0.148, 9.64], [-5.713, 1.29, 9.639], [-7.662, -6.537, 11.689], [-8.775, -3.117, 11.683], [-5.891, -8.314, 11.707], [-3.248, -6.768, 11.704], [-2.994, -3.325, 11.725], [-2.943, -0.696, 11.753], [-5.582, 2.256, 11.757], [-6.356, -3.928, 11.772], [-8.4, -0.563, 11.774], [-0.428, -0.223, 11.785], [-5.165, -1.862, 11.84], [-7.761, 2.929, 11.867], [-7.239, -1.875, 13.435], [-5.108, -6.766, 13.469], [-1.796, -2.156, 13.507], [-2.334, -5.286, 13.513], [-7.741, -4.889, 13.511], [-1.715, 0.897, 13.521], [-10.318, -3.089, 13.526], [-6.648, 4.431, 13.538], [-4.056, 2.766, 13.534], [-7.087, 1.397, 13.565], [-4.725, -3.573, 13.589], [-4.5, -0.389, 13.622], [-9.179, -1.618, 14.939], [-9.547, -4.8, 14.97], [-4.432, -8.433, 14.978], [-6.336, -0.304, 15.014], [-6.932, -6.578, 14.999], [-8.882, 1.56, 15.02], [-4.092, -5.278, 15.026], [-0.802, -0.703, 15.03], [-6.607, -3.469, 15.032], [-3.7, -2.059, 15.043], [-5.937, 2.853, 15.04], [-3.434, 1.098, 15.058], [-10.264, -3.124, 16.538], [-2.239, -5.406, 16.553], [-7.389, -1.784, 16.557], [-7.058, 1.381, 16.572], [-7.706, -4.938, 16.56], [-6.703, 4.574, 16.565], [-5.13, -6.765, 16.567], [-1.591, 0.952, 16.571], [-4.496, -0.41, 16.584], [-4.795, -3.587, 16.581], [-1.898, -2.214, 16.583], [-4.139, 2.778, 16.583], [-2.657, -0.549, 18.092], [-5.224, 1.264, 18.093], [-5.554, -1.92, 18.09], [-5.873, -5.092, 18.086], [-6.177, -8.26, 18.095], [-7.774, 3.072, 18.09], [-8.118, -0.112, 18.089], [-8.447, -3.276, 18.077], [-8.744, -6.442, 18.09], [-2.972, -3.734, 18.088], [-3.302, -6.907, 18.076], [-3.612, -10.07, 18.078], [-4.479, -0.408, 19.62], [-7.046, 1.402, 19.621], [-7.378, -1.782, 19.62], [-7.693, -4.941, 19.619], [-4.154, 2.769, 19.624], [-1.911, -2.221, 19.618], [-2.248, -5.41, 19.621], [-10.257, -3.133, 19.619], [-6.72, 4.584, 19.618], [-4.805, -3.594, 19.618], [-5.12, -6.761, 19.624], [-1.586, 0.955, 19.62], [-3.741, -2.086, 21.146], [-6.3, -0.272, 21.145], [-6.628, -3.451, 21.152], [-6.942, -6.606, 21.157], [-3.405, 1.1, 21.158], [-8.873, 1.54, 21.146], [-9.2, -1.641, 21.152], [-9.508, -4.801, 21.154], [-5.978, 2.918, 21.154], [-4.068, -5.264, 21.16], [-4.375, -8.429, 21.164], [-0.849, -0.71, 21.149]]}, "structure_relaxed_in_r2scan": {"lattice_angstrom": [[-7.693, 5.44, 0.0], [-3.846, -10.879, 0.0], [2.053, -5.401, 39.339]], "species": ["V", "V", "V", "V", "V", "V", "V", "V", "V", "V", "V", "V", "P", "P", "P", "P", "P", "P", "P", "P", "P", "P", "P", "P", "V", "V", "V", "V", "V", "V", "V", "V", "V", "V", "V", "V", "P", "P", "Si", "Si", "Si", "Si", "Si", "Si", "Si", "Si", "Si", "Si", "Si", "Si", "Si", "Si", "Si", "Si", "Si", "Si", "Si", "Si", "Si", "Si", "Si", "Si", "Si", "Si", "Si", "Si", "Si", "Si", "Si", "Si", "Si", "Si", "Si", "Si", "Si", "Si", "Si", "Si", "Si", "Si", "Si", "Si", "Si", "Si", "Si", "Si", "Si", "Si", "Si", "Si", "Si", "Si", "Si", "Si", "Si", "Si", "Si", "Si", "Si", "Si", "Si", "Si", "Si", "Si", "Si", "Si", "Si", "Si", "Si", "Si", "Si", "Si", "Si", "Si", "Si", "Si", "Si", "Si", "Si", "Si", "Si", "Si", "Si", "Si", "Si", "Si", "Si", "Si", "Si", "Si", "Si", "Si", "Si", "Si", "Si", "Si", "Si", "Si", "Si", "Si", "Si", "Si", "Si", "Si", "Si", "Si", "Si", "Si", "Si", "Si", "Si", "Si", "Si", "Si", "Si", "Si", "Si", "Si", "Si", "Si", "Si", "Si", "Si", "Si", "Si", "Si", "Si", "Si", "Si", "P", "V", "V", "V", "V", "V", "V", "V", "V", "V", "V", "V", "V", "P", "P", "P", "P", "P", "P", "P", "P", "P", "P", "P", "P", "V", "V", "V", "V", "V", "V", "V", "V", "V", "V", "V", "V", "P", "P", "P", "P", "P", "P", "P", "P", "P", "P", "P", "P", "V", "V", "V", "V", "V", "V", "V", "V", "V", "V", "V", "V", "P", "P", "P", "P", "P", "P", "P", "P", "P", "P", "P", "P"], "cartesian_positions_angstrom": [[-5.258, -9.508, -16.654], [-1.742, -1.834, -16.65], [-7.823, -7.664, -16.648], [-10.379, -5.898, -16.643], [-4.3, -0.026, -16.646], [-6.876, 1.803, -16.644], [-4.953, -6.314, -16.596], [-10.051, -2.704, -16.611], [-4.605, -3.184, -16.598], [-2.084, -4.996, -16.607], [-7.478, -4.507, -16.591], [-7.187, -1.39, -16.597], [-7.632, 3.478, -15.091], [-2.46, -0.159, -15.123], [-6.037, -7.859, -15.084], [-5.016, 1.691, -15.119], [-3.42, -9.646, -15.108], [-8.55, -6.018, -15.035], [-2.752, -3.316, -15.039], [-5.338, -1.54, -15.025], [-7.948, 0.286, -15.049], [-8.26, -2.857, -15.005], [-3.18, -6.486, -15.016], [-5.641, -4.649, -14.971], [-4.267, 0.01, -13.662], [-5.269, -9.524, -13.67], [-6.793, 1.786, -13.665], [-10.449, -5.915, -13.634], [-1.747, -1.743, -13.56], [-7.89, -7.729, -13.568], [-2.059, -5.008, -13.537], [-7.448, -4.525, -13.518], [-5.085, -6.438, -13.482], [-10.12, -2.712, -13.513], [-4.501, -3.136, -13.468], [-7.152, -1.277, -13.496], [-3.539, -9.727, -12.129], [-5.994, 0.231, -12.111], [-5.946, -8.203, -11.752], [-3.65, -1.379, -11.767], [-3.476, -6.109, -11.739], [-6.207, -3.193, -11.729], [-2.092, -3.31, -11.715], [-7.352, -6.228, -11.718], [-5.736, 2.784, -11.684], [-7.775, 4.11, -11.651], [-8.689, -3.336, -11.639], [-8.743, -0.934, -11.637], [-3.871, -10.816, -9.697], [-5.784, 1.247, -9.774], [-3.813, -0.113, -9.684], [-5.827, -9.453, -9.678], [-7.87, 0.047, -9.593], [-9.481, -4.207, -9.563], [-3.849, -5.361, -9.543], [-5.816, -4.057, -9.554], [-7.6, -5.568, -9.468], [-1.992, -3.953, -9.459], [-5.796, 2.648, -7.769], [-7.673, 4.116, -7.73], [-5.768, -8.221, -7.676], [-9.601, -2.745, -7.714], [-3.855, -1.31, -7.664], [-7.724, -1.34, -7.698], [-3.855, -6.844, -7.714], [-5.779, -2.664, -7.677], [-1.928, -2.609, -7.592], [-7.693, -6.926, -7.612], [-5.775, -4.079, -5.782], [-5.797, 1.376, -5.781], [-1.934, -4.083, -5.761], [-5.749, -9.552, -5.752], [-9.614, -4.08, -5.769], [-3.867, 0.033, -5.75], [-7.698, -5.448, -5.772], [0.025, -0.017, -5.772], [-3.853, -5.455, -5.79], [-7.705, 0.004, -5.765], [-3.846, -1.36, -3.846], [-7.693, -6.8, -3.846], [-7.693, 4.08, -3.846], [-3.846, -6.8, -3.846], [-7.693, -1.36, -3.846], [-5.77, -8.159, -3.846], [-5.77, -2.72, -3.846], [-9.616, -2.72, -3.846], [-1.923, -2.72, -3.846], [-5.77, 2.72, -3.846], [-5.77, -9.519, -1.923], [-5.77, -4.08, -1.923], [-9.616, -4.08, -1.923], [-1.923, -4.08, -1.923], [-5.77, 1.36, -1.923], [-3.846, -5.44, -1.923], [-3.846, 0.0, -1.923], [-7.693, 0.0, -1.923], [0.0, 0.0, -1.923], [-7.693, -5.44, -1.923], [-3.846, -6.8, 0.0], [-3.846, -1.36, 0.0], [-7.693, -1.36, 0.0], [-7.693, 4.08, 0.0], [-7.693, -6.8, 0.0], [-1.923, -2.72, 0.0], [-5.77, -8.159, 0.0], [-5.77, 2.72, 0.0], [-9.616, -2.72, 0.0], [-5.77, -2.72, 0.0], [-1.923, -4.08, 1.923], [-5.77, -9.519, 1.923], [-5.77, 1.36, 1.923], [-9.616, -4.08, 1.923], [-5.77, -4.08, 1.923], [0.0, 0.0, 1.923], [-3.846, -5.44, 1.923], [-7.693, -5.44, 1.923], [-7.693, 0.0, 1.923], [-3.846, 0.0, 1.923], [-7.693, 4.08, 3.846], [-3.846, -6.8, 3.846], [-7.693, -6.8, 3.846], [-7.693, -1.36, 3.846], [-3.846, -1.36, 3.846], [-9.616, -2.72, 3.846], [-1.923, -2.72, 3.846], [-5.77, -2.72, 3.846], [-5.77, 2.72, 3.846], [-5.77, -8.159, 3.846], [-9.609, -4.087, 5.751], [-1.889, -4.056, 5.787], [-5.757, -4.042, 5.815], [-5.8, 1.346, 5.758], [-5.764, -9.576, 5.731], [-7.688, -0.024, 5.788], [0.019, -0.031, 5.792], [-3.875, -0.009, 5.782], [-7.687, -5.408, 5.729], [-3.817, -5.396, 5.751], [-7.74, -6.9, 7.517], [-5.75, -8.085, 7.513], [-3.793, -6.833, 7.593], [-9.553, -2.726, 7.659], [-1.943, -2.673, 7.712], [-3.839, -1.342, 7.733], [-5.804, 2.664, 7.699], [-7.683, -1.329, 7.767], [-7.689, 4.111, 7.782], [-5.764, -2.736, 7.82], [-7.732, -5.693, 9.455], [-5.733, -9.21, 9.501], [-5.796, -4.383, 9.564], [-3.831, -10.594, 9.551], [-2.101, -4.024, 9.61], [-3.628, 0.093, 9.59], [-9.414, -4.07, 9.58], [-3.789, -5.665, 9.592], [-7.793, 0.136, 9.645], [-5.69, 1.291, 9.632], [-7.719, -6.533, 11.67], [-8.779, -3.174, 11.692], [-5.867, -8.297, 11.709], [-3.321, -6.737, 11.704], [-3.038, -3.205, 11.676], [-2.982, -0.654, 11.747], [-5.598, 2.26, 11.743], [-6.356, -3.947, 11.78], [-8.44, -0.604, 11.771], [-0.451, -0.217, 11.766], [-5.172, -1.867, 11.786], [-7.791, 2.899, 11.825], [-7.223, -1.886, 13.426], [-5.102, -6.759, 13.491], [-1.798, -2.159, 13.513], [-2.373, -5.272, 13.516], [-7.768, -4.889, 13.507], [-1.738, 0.897, 13.513], [-10.312, -3.078, 13.523], [-6.654, 4.422, 13.532], [-4.056, 2.773, 13.522], [-7.079, 1.404, 13.562], [-4.713, -3.582, 13.592], [-4.5, -0.387, 13.626], [-9.184, -1.607, 14.94], [-9.559, -4.794, 14.963], [-4.437, -8.443, 14.968], [-6.349, -0.313, 15.004], [-6.95, -6.573, 15.0], [-8.886, 1.561, 15.016], [-4.094, -5.286, 15.032], [-0.814, -0.698, 15.02], [-6.615, -3.483, 15.025], [-3.708, -2.062, 15.05], [-5.946, 2.84, 15.036], [-3.438, 1.094, 15.054], [-10.275, -3.119, 16.55], [-2.237, -5.416, 16.569], [-7.408, -1.794, 16.556], [-7.061, 1.368, 16.592], [-7.71, -4.942, 16.576], [-6.723, 4.571, 16.57], [-5.142, -6.775, 16.573], [-1.591, 0.953, 16.583], [-4.505, -0.418, 16.598], [-4.812, -3.578, 16.596], [-1.904, -2.207, 16.588], [-4.153, 2.784, 16.592], [-2.66, -0.542, 18.105], [-5.229, 1.265, 18.107], [-5.567, -1.92, 18.109], [-5.883, -5.098, 18.101], [-6.19, -8.262, 18.11], [-7.783, 3.068, 18.109], [-8.124, -0.119, 18.11], [-8.456, -3.284, 18.094], [-8.759, -6.443, 18.103], [-2.975, -3.731, 18.104], [-3.318, -6.91, 18.093], [-3.617, -10.074, 18.091], [-4.487, -0.405, 19.644], [-7.048, 1.402, 19.65], [-7.384, -1.79, 19.64], [-7.709, -4.952, 19.647], [-4.158, 2.773, 19.655], [-1.912, -2.215, 19.641], [-2.259, -5.408, 19.644], [-10.262, -3.14, 19.644], [-6.732, 4.576, 19.646], [-4.806, -3.598, 19.643], [-5.13, -6.764, 19.649], [-1.592, 0.955, 19.648], [-3.748, -2.081, 21.175], [-6.312, -0.277, 21.176], [-6.642, -3.466, 21.18], [-6.948, -6.611, 21.192], [-3.405, 1.101, 21.195], [-8.88, 1.546, 21.178], [-9.206, -1.648, 21.18], [-9.524, -4.806, 21.194], [-5.98, 2.927, 21.191], [-4.079, -5.273, 21.185], [-4.374, -8.431, 21.196], [-0.854, -0.698, 21.185]]}}], "notes_on_the_results": {"notes": ["the search could add or remove atoms at the chemical potentials given, as if from a reservoir, and the interface energy includes what that gained; had the two crystals been their only source, with pure elements left over, the same cells would give 2.14 J/m², or less if those elements reacted in turn"]}, "run_times": ["structure search with the learned potential PET-MAD, 3 runs (212 to 260 atoms): 774 to 1,570 s each on 16 vCPUs (AMD EPYC, Intel Xeon).", "r²SCAN relaxation in our DFT code, 2 runs (212 to 242 atoms): 282 to 407 s each on 16 vCPUs (AMD EPYC).", "r²SCAN single point in our DFT code (212 atoms): 1,776 s on 16 vCPUs (AMD EPYC).", "r²SCAN relaxation in our DFT code (260 atoms): 1,193 s on 60 vCPUs (Intel Xeon).", "r²SCAN single point in our DFT code (260 atoms): 179 s on 60 vCPUs (Intel Xeon).", "r²SCAN single point in our DFT code (242 atoms): 211 s on 16 vCPUs (AMD EPYC)."]}